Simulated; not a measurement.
{"formula": "MgNi2O3", "space_group": "Immm", "property": "refractive index and optical absorption", "method": {"name": "r²SCAN+U by independent particles, moved to HSE06's gap, without excitons, local fields, phonons or spin–orbit coupling", "program": "dft", "known_error": "We have no test on magnets, and in our tests on 54 other crystals with direct gaps over 1.2 eV, it missed the refractive index measured below the gap by 3% on average."}, "notes": ["In a magnet one shift for all transitions is crude, and those within an ion's own shell, which colour many such crystals, are missing.", "The onsets share the error of HSE06's gap. In our tests on 44 magnetic insulators of 3d metals, HSE06 missed the measured gap, mostly an edge of absorption, by 0.7 eV on average, and was usually too wide.", "The remaining notes are on the crystal's structure and ground state.", "In our tests on oxides of divalent Mn or Ni, the gap in r²SCAN with a U was mostly too narrow, by up to 1.8 eV.", "r²SCAN+U can choose the wrong magnetic order, or give one to a crystal that really has none."], "caution": "Some of these results are doubtful; see the notes after them.", "structure": {"cell": {"a": 2.97, "b": 4.188, "c": 8.854}, "sites": [["Mg", "2a", 0, 0, 0], ["Ni", "4i", 0, 0, 0.3326], ["O", "2d", 0.5, 0, 0.5], ["O", "4j", 0.5, 0, 0.166]], "relaxed_in": "r²SCAN+U (U = 2.4 eV on Ni)", "starting_structure": "a calculated one from the Open Quantum Materials Database"}, "values": {"refractive_index_at_long_wavelengths": 2.01, "electronic_permittivity": 4.03, "refractive_index_at_589_nm": 2.05, "refractive_index_at_589_nm_by_polarisation": {"along a": 2.04, "along b": 2.09, "along c": 2.04}, "birefringence_at_long_wavelengths": 0.041, "birefringence_at_589_nm": 0.048, "abbe_number": 31, "onset_of_direct_absorption_at_1_per_μm_eV": 5.16, "onset_above_band_gap_eV": 0.31, "onset_of_direct_absorption_at_10_per_μm_eV": 5.23, "direct_absorption_at_589_nm_per_μm": 0, "efficiency_of_an_ideal_solar_cell_0.5_μm_thick_by_direct_absorption_percent": 0.0}, "ground_state": {"method": "r²SCAN+U", "program": "dft", "energy_above_hull_meV_per_atom": 3, "magnetic_order": "antiferromagnetic"}, "notes_on_the_results": {"notes": ["Every transition is moved up by 1.16 eV, which makes the least direct gap 4.98 eV, as in HSE06. The band gap in HSE06 is 4.85 eV, and without phonons nothing is absorbed between the two.", "The transition across r²SCAN+U's least direct gap is forbidden or nearly so: its Kane energy 2|p|²/m is under 0.01 eV. The first transition at that point whose mean Kane energy is 1 eV or more lies 1.35 eV higher.", "The polarisations' onsets lie close together: their spread, from where one reaches 1 per μm to where all do, is 0.06 eV.", "Up to 12 eV, the mean ε₂, smoothed, has a peak of 7.4 at 5.8 eV.", "The order of its spins splits polarisations that the given structure makes alike, so the spread of the onsets is unsure, and the birefringence may owe something to that order."]}, "run_times": {"this_property": ["HSE06 single point with band energies (12 atoms, 54 k-points, bands at 9 k-points, spin-polarised): 26 s on 16 vCPUs (AMD EPYC).", "r²SCAN+U single point with independent-particle optics, 2 runs (12 atoms, 400 k-points, spin-polarised): 35 s (1 k-point for the optics, 39 empty bands) and 6.5 min (49 empty bands) on 16 vCPUs (AMD EPYC).", "Together these used 2.0 vCPU-hours."]}}